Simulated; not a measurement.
{"reaction": "Cu(NEt2) → CuH + EtN=CHMe", "what": "β-Hydride elimination from NEt2 in (diethylamido)copper, in the gas", "ligands": {"NEt2": "diethylamido"}, "about": "Each species is calculated as one uncharged molecule in vacuum, in its lowest form found, whatever its form in a real solid, liquid or vapour. Molecules are chosen to fill series, and some have never been made.", "series": ["β-Hydride elimination from NEt2 in M(NEt2), in the gas", "β-Hydride elimination from X in CuX, in the gas"], "method": {"program": "The DFT code, in Gaussian basis sets, with all electrons and scalar relativity (X2C).", "structures": "Shapes, conformers and spins were searched with the learned potential OrbMol-v2. The lowest few of each spin were then relaxed in PBE0-D3(BJ), which also gave the harmonic vibrations. That used x2c-TZVPPall on C and H, and the energies' basis on other atoms.", "energies": "Single points on those structures, each with a search for lower electronic states, in x2c-TZVPPall (quadruple zeta from K on) with added diffuse functions, and with no counterpoise correction. Open shells are unrestricted, and so is a singlet where that lowers it. Each species has the spin that is lowest in ωB97M-V, which is the main method. ωB97M(2) is a double hybrid. Its second-order term can fail badly for a partly filled d shell, above all in the first row.", "CCSD(T)": "On restricted Hartree–Fock orbitals, in x2c-TZVPPall, plus MP2's change on going to x2c-QZVPPall with added diffuse functions. Hf to Hg instead have cc-pwCVTZ-PP and cc-pwCVQZ-PP, with core potentials. The valence is correlated, with any shells just under it, and the rest is frozen. It isn't extrapolated to a complete basis.", "thermal_terms": "An ideal gas at 1 bar, of rigid rotors with PBE0-D3(BJ)'s unscaled harmonic vibrations. The entropy of modes under about 100 cm⁻¹ is damped by Grimme's formula. Only one conformer counts, so entropies and free energies of floppy molecules are rough. All the methods share these terms, and the spin–orbit shift.", "charges_and_bond_orders": "Intrinsic charges and spin populations come from the DFT code's own form of intrinsic atomic orbitals, and bond orders are Wiberg–Mayer indices in similar orbitals.", "spin_orbit_coupling": "Only degenerate radicals' first-order lowering is counted, from their PBE0 orbitals, or for a free atom from the DFT code's built-in PBE atom."}, "check_against_measurements": "This kind of step is unchecked, as the check had no such case. On 16 measured enthalpies of reductive elimination (of H2, CH4, SiH4 or a halogen, mostly from groups 13 and 14), ωB97M-V is off by a mean of 11 kJ/mol (3.7%), and passes the marks that were set beforehand.", "check_of_the_search": "Of 139 random reactions that were searched again, with 2.5 times the effort and other random starts, 0 of 263 species and 2 of 32 saddles came out over 4 kJ/mol lower. The largest fall in a barrier was 41 kJ/mol (13%). The reaction enthalpies moved by a mean of 0.1 kJ/mol (0.04%). That leaves out 1 whose repeat hadn't ended.", "products_less_reactants": {"enthalpy_at_298_K_kJ_per_mol": {"ωB97M-V": 48.2, "PBE0-D3(BJ)": 61.3, "r²SCAN-D4": 65.5, "ωB97M(2)": 62.1, "CCSD(T)": 67.0}, "agreement": "The 5 values agree on its sign. They span 19 kJ/mol, or 39% of ωB97M-V's.", "its_parts_kJ_per_mol": {"ωB97M-V electronic energy": 64.4, "spin–orbit shift": 0.0, "PBE0-D3(BJ) zero-point energy": -20.2, "heating to 298 K": 4.0}, "PBE0-D3(BJ)_entropy_at_298_K_J_per_mol_K": 154, "ωB97M-V_Gibbs_energy_at_1_bar_kJ_per_mol": {"298 K": 2, "500 K": -30, "700 K": -62}, "D3(BJ)_dispersion's_part_of_PBE0's_value_kJ_per_mol": 10.6}, "barrier": {"path": "One step, in the reactant's spin, in which a hydrogen moves from the ligand's β carbon to the centre, through a four-membered ring. No other mechanism was searched, and one may be faster.", "search": "It's the lowest found in 24 tries with the learned potential OrbMol-v2, refined in PBE0-D3(BJ). Only the potential's own saddle, which lies close by, was followed downhill to both sides.", "check_against_measurements": "This reaction counts as unchecked, as the check had too few cases like it. A check on 9 measured activation energies (of β-hydride elimination from alkyls of B, Al and Ga, and of the decay of SiH4, Si2H6 and GeH4) missed its marks, as only 5 gave a saddle in PBE0. With ωB97M-V added for such saddles, 9 of the same cases give one, and ωB97M-V is off by a mean of 10 kJ/mol (6.3%), and most on Si2H6, whose saddle lies under its products. Its changes between like molecules are 83% off, and too few are clear for a verdict.", "from_the_separate_reactants_to_the_saddle_without_tunnelling": {"enthalpy_at_298_K_kJ_per_mol": {"ωB97M-V": 132.6, "PBE0-D3(BJ)": 137.0, "r²SCAN-D4": 134.9, "ωB97M(2)": 135.1, "CCSD(T)": 127.3}, "agreement": "The 5 values agree on its sign. They span 10 kJ/mol, or 7% of ωB97M-V's.", "its_parts_kJ_per_mol": {"ωB97M-V electronic energy": 149.0, "spin–orbit shift": 0.0, "PBE0-D3(BJ) zero-point energy": -15.6, "heating to 298 K": -0.8}, "PBE0-D3(BJ)_entropy_at_298_K_J_per_mol_K": -2, "ωB97M-V_Gibbs_energy_at_1_bar_kJ_per_mol": {"298 K": 133, "500 K": 134, "700 K": 134}, "D3(BJ)_dispersion's_part_of_PBE0's_value_kJ_per_mol": -1.3}, "saddle_in_PBE0-D3(BJ)": {"imaginary_wavenumber_cm⁻¹": 975, "breaking": [{"bond": "C–H", "length_Å": 1.505, "order": 0.51}, {"bond": "Cu–N", "length_Å": 1.97, "order": 0.29}], "forming": [{"bond": "Cu–H", "length_Å": 1.631, "order": 0.2}], "moving_hydrogen's_intrinsic_charge_e": -0.26, "centre's_intrinsic_charge_e": 0.78, "atoms_Å": "Cu 0.000 0.000 0.000; C -2.863 0.635 0.440; C -1.833 0.636 -0.663; N -0.893 1.646 -0.612; C -0.417 2.106 -1.900; C 0.548 1.164 -2.608; H -2.390 0.789 1.410; H -3.432 -0.294 0.461; H -3.543 1.474 0.269; H -2.272 0.423 -1.647; H -1.347 -0.778 -0.490; H -1.271 2.305 -2.568; H 0.078 3.069 -1.745; H 0.927 1.591 -3.540; H 1.418 0.965 -1.965; H 0.075 0.209 -2.851"}}, "rates": {"method": "Transition-state theory for this one path, with no tunnelling or recrossing. It's capped where the step or its reverse would outrun the collisions of hard spheres 5 Å across. It's the forward rate alone, in the high-pressure limit, so a small molecule at a reactor's pressure can be far slower, and a surface far faster. The rates aren't checked against measurements, and an error of 10 kJ/mol changes one 8-fold at 300 °C. The methods share their entropies, whose error can be tenfold too, and isn't in the spread.", "200 °C": {"log10_of_the_rate_per_s": {"ωB97M-V": -1.7, "PBE0-D3(BJ)": -2.2, "r²SCAN-D4": -2.0, "ωB97M(2)": -2.0, "CCSD(T)": -1.2}, "spread_across_methods_in_powers_of_ten": 1.1, "in_ωB97M-V": {"set_by": "the saddle", "ΔH_kJ_per_mol": 133, "log10_of_the_prefactor_of_exp(−ΔH/RT)_per_s": 12.9}}, "300 °C": {"log10_of_the_rate_per_s": {"ωB97M-V": 0.9, "PBE0-D3(BJ)": 0.5, "r²SCAN-D4": 0.7, "ωB97M(2)": 0.7, "CCSD(T)": 1.4}, "spread_across_methods_in_powers_of_ten": 0.9, "in_ωB97M-V": {"set_by": "the saddle", "ΔH_kJ_per_mol": 133, "log10_of_the_prefactor_of_exp(−ΔH/RT)_per_s": 13.0}}, "400 °C": {"log10_of_the_rate_per_s": {"ωB97M-V": 2.8, "PBE0-D3(BJ)": 2.4, "r²SCAN-D4": 2.6, "ωB97M(2)": 2.6, "CCSD(T)": 3.2}, "spread_across_methods_in_powers_of_ten": 0.8, "in_ωB97M-V": {"set_by": "the saddle", "ΔH_kJ_per_mol": 133, "log10_of_the_prefactor_of_exp(−ΔH/RT)_per_s": 13.0}}}, "species": [{"species": "Cu(NEt2)", "name": "(diethylamido)copper", "formula": "C4H10CuN", "spin": "singlet", "spins_tried": ["singlet", "triplet"], "starts_relaxed": {"by the learned potential": 38, "by DFT, until clearly higher": 2}, "in_PBE0-D3(BJ)": {"bonds_to_the_centre": [{"ligand": "NEt2", "count": 1, "distances_Å": {"Cu–N": 1.82}, "bond_order": 0.76, "relaxed_force_constant_N_per_m": 236, "ligand's_intrinsic_charge_e": -0.47}], "centre's_charge_e": {"intrinsic": 0.47, "Bader": 0.43}, "dipole_moment_D": 2.07, "highest_filled_level_eV": -5.14, "orbital_gap_eV": 3.04, "zero_point_energy_kJ_per_mol": 359.9, "entropy_at_298_K_J_per_mol_K": 373, "strongest_harmonic_infrared_bands_[cm⁻¹,km/mol]": [[1198, 77], [2918, 228], [2956, 121], [3095, 83], [3126, 53]], "atoms_Å": "Cu 0.000 0.000 0.000; C -0.955 -2.887 -0.219; C -0.195 -2.386 -1.426; N 0.665 -1.271 -1.121; C 1.377 -0.807 -2.285; C 2.285 0.365 -1.988; H -0.267 -3.137 0.591; H -1.541 -3.775 -0.462; H -1.649 -2.122 0.149; H -0.907 -2.161 -2.241; H 0.436 -3.207 -1.806; H 1.995 -1.640 -2.659; H 0.700 -0.546 -3.118; H 2.865 0.648 -2.868; H 1.701 1.240 -1.679; H 2.977 0.119 -1.181"}}, {"species": "CuH", "name": "copper monohydride", "formula": "HCu", "spin": "singlet", "spins_tried": ["singlet", "triplet"], "starts_relaxed": {"by the learned potential": 14, "by DFT, until clearly higher": 2}, "in_PBE0-D3(BJ)": {"bonds_to_the_centre": [{"ligand": "H", "count": 1, "distances_Å": {"Cu–H": 1.461}, "bond_order": 0.94, "relaxed_force_constant_N_per_m": 223, "ligand's_intrinsic_charge_e": -0.25}], "centre's_charge_e": {"intrinsic": 0.25, "Bader": 0.21}, "dipole_moment_D": 2.61, "highest_filled_level_eV": -6.66, "orbital_gap_eV": 4.7, "zero_point_energy_kJ_per_mol": 11.7, "entropy_at_298_K_J_per_mol_K": 196, "strongest_harmonic_infrared_bands_[cm⁻¹,km/mol]": [[1954, 57]], "atoms_Å": "Cu 0.000 0.000 0.000; H -1.442 0.007 -0.235"}}, {"species": "EtN=CHMe", "name": "N-ethylethanimine", "formula": "C4H9N", "smiles": "CC=NCC", "spin": "singlet"}], "run_times": ["search over shapes, conformers and spins, with the learned potential OrbMol-v2, 3 runs (2 to 16 atoms): 13 to 52 s each on 4 vCPUs (AMD EPYC).", "PBE0-D3(BJ) relaxations and vibrations, in the DFT code (16 atoms): 202 s on 8 vCPUs (AMD EPYC).", "single points in four functionals, with PBE0's charges and bond orders, in the DFT code, 2 runs (16 atoms): 391 to 463 s each on 8 vCPUs (AMD EPYC).", "PBE0-D3(BJ) relaxations and vibrations, in the DFT code, 2 runs (2 to 14 atoms): 21 to 23 s each on 4 vCPUs (AMD EPYC).", "single points in four functionals, with PBE0's charges and bond orders, in the DFT code, 2 runs (2 to 14 atoms): 40 to 47 s each on 4 vCPUs (AMD EPYC).", "CCSD(T) in a triple-zeta basis, and MP2 in a quadruple-zeta one, in the DFT code, 3 runs (14 to 16 atoms): 19 to 309 s each on 16 vCPUs (AMD EPYC).", "CCSD(T) in a triple-zeta basis, and MP2 in a quadruple-zeta one, in the DFT code (2 atoms): 7 s on 4 vCPUs (AMD EPYC).", "search for the saddle point, with the learned potential OrbMol-v2 (16 atoms): 193 s on 4 vCPUs (AMD EPYC).", "PBE0-D3(BJ) saddle search and vibrations, in the DFT code (16 atoms): 217 s on 8 vCPUs (AMD EPYC)."]}